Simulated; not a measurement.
{"formula": "Sr2LaZn2As4", "space_group": "C2/m", "property": "relaxed structure and formation energy", "method": {"name": "r²SCAN+rVV10", "program": "dft"}, "notes": ["A learned potential took the relaxation's first steps, and DFT finished it. No distortion of lower symmetry was looked for, except any that an order of spins or orbitals brings, so the crystal may be unstable against one.", "The hull is built from a list of measured and predicted phases of these elements, in the same method. Most of those were relaxed by a learned potential and then loosely by DFT, which in a few left the potential's cell as it was.", "The states at the Fermi level are averaged over about 0.1 eV.", "A label such as As1 counts that element's sites, in the structure's order.", "Our list of phases has no other structure of this formula, so none was compared."], "structure": {"cell": {"a": 15.744, "b": 4.245, "c": 7.129, "beta": 111.59}, "sites": [["Sr", "4i", 0.1389, 0, 0.5769], ["La", "2a", 0, 0, 0], ["Zn", "4i", 0.3287, 0, 0.0219], ["As", "4i", 0.208, 0, 0.1921], ["As", "4i", 0.4889, 0, 0.2918]], "relaxed_in": "r²SCAN+rVV10", "before_relaxation": {"source": "a calculated one, made by putting other elements into a structure from the Materials Project or the Crystallography Open Database and relaxing it with the learned potential PET-OMat", "space_group": "C2/m", "cell": {"a": 15.891, "b": 4.354, "c": 7.072, "beta": 111.01}, "sites": [["Sr", "4i", 0.1402, 0, 0.5849], ["La", "2a", 0, 0, 0], ["Zn", "4i", 0.3316, 0, 0.0215], ["As", "4i", 0.2073, 0, 0.1908], ["As", "4i", 0.4915, 0, 0.2942]]}}, "values": {"formation_energy_eV_per_atom": -1.109, "energy_above_hull_meV_per_atom": 44, "cohesive_energy_eV_per_atom": 3.75, "band_gap_eV": 0.0, "states_at_fermi_level_per_eV_per_atom": 0.26, "unenhanced_sommerfeld_coefficient_mJ_per_K2_per_mol_of_atoms": 0.61, "density_g_per_cm3": 5.58, "volume_Å3_per_atom": 24.62, "magnetic_order": "none", "dimensions_of_bonding": 3, "is_polar": false, "nearest_neighbours_Å": {"Zn–As": 2.55, "La–As": 3.02, "Sr–As": 3.18}, "neighbours": {"Sr": "7 As at 3.18 to 3.30 Å", "La": "6 As (4 at 3.02 and 2 at 3.05 Å) and 4 Zn at 3.48 Å [LaAs₆ octahedron]", "Zn": "4 As (3 at 2.55 and 1 at 2.60 Å), 2 Zn at 3.19 Å, 3 Sr (2 at 3.45 and 1 at 3.47 Å) and 2 La at 3.48 Å [ZnAs₄ tetrahedron, angles 104 to 113°]", "As1": "3 Zn (2 at 2.55 and 1 at 2.60 Å), 1 La at 3.05 Å and 3 Sr (2 at 3.18 and 1 at 3.30 Å)", "As2": "1 Zn at 2.55 Å, 1 As at 2.86 Å, 2 La at 3.02 Å and 4 Sr (2 at 3.27 and 2 at 3.29 Å)"}, "shortest_distances_of_other_pairs_Å": {"Sr–La": 3.88}, "lowest_mixture_of_other_formulas": [{"formula": "Sr2Zn2As3", "space_group": "C2/m", "share_of_atoms": 0.778, "formation_energy_eV_per_atom": -0.958, "structure_is_from": "the Materials Project"}, {"formula": "LaAs", "space_group": "Fm-3m", "share_of_atoms": 0.222, "formation_energy_eV_per_atom": -1.834, "structure_is_from": "the Materials Project"}], "energy_above_that_mixture_meV_per_atom": 44}, "notes_on_the_results": {"notes": ["Through its 7 As, Sr shares faces with 3 Sr and 1 La, edges with 4 Sr, 1 La and 3 Zn, and corners with 6 La and 7 Zn. Through its 6 As, La shares faces with 2 Sr, edges with 2 Sr, 2 La and 4 Zn, and corners with 12 Sr and 2 Zn. Through its 4 As, Zn shares edges with 3 Sr, 2 La and 2 Zn, and corners with 7 Sr, 1 La and 2 Zn (Zn–As–Zn 112°).", "The formation energy is relative to fcc Sr (ferromagnetic in r²SCAN+rVV10, unlike the real metal; the moments lower that metal by about 8 meV per Sr atom), double hcp La, hcp Zn and grey As.", "No lower state came from starting with parallel spins. The first, coarse run had moments, which died in the relaxation."], "on_the_method": {"known_error": "On compounds with a large volume per atom in our tests, it missed measured formation enthalpies by 0.06 eV per atom and volumes by 1.7% on average. Its competing phases and elements may have used any of our builds. Put on one zero, their energies agreed within 0.13 meV per atom in nine of ten, but about one magnetic run in fifty ended in another state."}}, "run_times": {"relaxation_and_ground_state": ["The learned potential PET-MAD, first guess at the structure, which DFT may not use (9 atoms): 21 s on 4 vCPUs (AMD EPYC).", "r²SCAN+rVV10 single point, 2 runs (9 atoms): 14 s (160 k-points, light settings) and 24 s (48 k-points, spin-polarised) on 4 vCPUs (AMD EPYC).", "r²SCAN+rVV10 single point, 3 runs (9 atoms): from 9 s (160 k-points, spin-polarised, light settings) to 13 s (432 k-points) on 16 vCPUs (AMD EPYC), summing to 31 s.", "r²SCAN+rVV10 relaxation, 2 runs (9 atoms, 160 k-points, spin-polarised, 5 steps): 25 to 34 s each on 16 vCPUs (AMD EPYC).", "r²SCAN+rVV10 single point with band energies (9 atoms, 192 k-points, bands at 282 k-points): 11 s on 16 vCPUs (AMD EPYC).", "Together these used 31 vCPU-minutes."]}}